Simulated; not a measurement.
{"formula": "Ba4SrIr", "space_group": "C2/c", "property": "Bader charges", "method": {"name": "r²SCAN, with Bader's analysis of the density", "program": "our DFT code", "known_error": "In our tests on over 100 crystals, our DFT code's and VASP's mean charges of an element differed by 0.01 e in the median, and by about 0.3 e at most, in perchlorates, where our DFT code's match a calculation with all the electrons."}, "notes": ["Sites are numbered by element in the order of the structure's list, and are given only where an element's atoms differ by 0.05 e or more.", "A Bader charge is not an oxidation state: in a salt it's usually smaller, and in an alloy it also counts how the atoms share the space.", "Our own script averages the atoms' charges, and gives any maximum of the density on a bond between two like atoms of a non-metal or metalloid to those atoms.", "Electrons between the atoms, as in an electride, count as an atom's unless the density has a maximum there.", "The values leave out spin–orbit coupling.", "The remaining notes are on the crystal's structure and ground state.", "r²SCAN can give a metal moments that are too large, or that the real one lacks, and can choose the wrong order."], "values": {"mean_charges_e": {"Ba": 0.7, "Sr": -0.63, "Ir": -2.16}, "charges_of_unlike_sites_e": {"Ba1": 0.58, "Ba2": 0.81}, "mean_basin_volumes_Å3": {"Ba": 47.3, "Sr": 82.0, "Ir": 47.6}}, "structure": {"cell": {"a": 20.118, "b": 7.787, "c": 8.498, "beta": 106.56}, "sites": [["Ba", "8f", 0.108, 0.1038, 0.9506], ["Ba", "8f", 0.2016, 0.4306, 0.6612], ["Sr", "4e", 0, 0.4031, 0.25], ["Ir", "4c", 0.25, 0.25, 0]], "relaxed_in": "r²SCAN", "starting_structure": "a calculated one from the Alexandria database"}, "ground_state": {"method": "r²SCAN", "program": "our DFT code", "energy_above_hull_meV_per_atom": 34, "magnetic_order": "ferromagnetic", "kind_of_order_is_decided_in_this_method": false}, "run_times": {"this_property": ["Our DFT code, r²SCAN single point with Bader charges, 2 runs (12 atoms, 162 k-points, spin-polarised): 4.8 to 14 min each on 16 vCPUs (AMD EPYC)."]}}